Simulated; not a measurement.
{"series": "Core levels after adsorption of PhSH on the close-packed faces of bare metals", "what_changes": "the metal", "about": "These values are gathered from the members' own records, and the series may have further members that aren't given here. A pair of members is compared in the methods that have both. The methods disagree on it if two put it in opposite orders, each by more than any stated margin, and it's otherwise too close to tell if one is within that margin. Signs are counted likewise. A percentage is null where the mean size is within the margin. Agreement between methods doesn't show that they're right.", "quantities": [{"quantity": "S 2p3/2 binding energy from the Fermi level, in eV", "methods_and_checks": ["Plane-wave PAW DFT in VASP 6.6.1, as the difference of total energies with and without a core hole, corrected on a surface for the hole's periodic images. Each functional takes the same structure, which r²SCAN+rVV10 in our DFT code relaxed, mostly from a learned potential's proposal. Each element's binding energies are tied to one measured line, so the functionals' agreement on their size shows little, and it's their changes between members that test them. The runs have a frozen core, and on our test molecules r²SCAN's 2p shifts of Al, Si, P and S were on average 6 to 7% larger than all-electron PySCF's, by up to 0.6 eV, and some metals' were off by as large a share or more. A small shift whose initial- and final-state parts nearly cancel can be off by a larger one. A member with unlike atoms of an element gives the sort that its note names. Unless the quantity names an element, that atom can be of another element from one member to the next, as the one that binds comes first. Outside metals each face has its own zero, its vacuum level, so a change of binding energy between faces includes that of their potentials, and spectra wouldn't show it as it stands. Members can differ in their site and coverage, and their own records have the known errors."], "members": [{"member": "bare Co(0001)", "note": "2p3/2 of S in PhSH, bonded to H and C, and to 2 Co of the surface; its sort is unchecked against measurements", "r²SCAN": 164.0, "RPBE": 163.94, "PBEsol": 163.94}, {"member": "bare Cu(111)", "note": "2p3/2 of S in PhSH, bonded to H and C, and to Cu of the surface; its sort is unchecked against measurements", "r²SCAN": 163.99, "RPBE": 163.95, "PBEsol": 163.9}, {"member": "bare Mo(110)", "note": "2p3/2 of S in PhSH, bonded to H and C, and to 2 Mo of the surface; its sort is unchecked against measurements", "r²SCAN": 164.13, "RPBE": 164.09, "PBEsol": 164.12}, {"member": "bare Ru(0001)", "note": "2p3/2 of S in PhSH, bonded to H and C, and to 2 Ru of the surface; its sort is unchecked against measurements", "r²SCAN": 164.17, "RPBE": 164.12, "PBEsol": 164.15}, {"member": "bare W(110)", "note": "2p3/2 of S in PhSH, bonded to H and C, and to 2 W of the surface; its sort is unchecked against measurements", "r²SCAN": 164.21, "RPBE": 164.18, "PBEsol": 164.2}], "agreement": {"margin": 0.1, "all methods": {"on_each_member's_sign": {"agree": 5, "disagree": 0}, "on_each_pair's_order": {"agree": 6, "disagree": 0, "too_close_to_tell": 4}}, "RPBE against r²SCAN": {"on_each_member's_sign": {"agree": 5, "disagree": 0}, "on_each_pair's_order": {"agree": 6, "disagree": 0, "too_close_to_tell": 4}, "mean_difference": -0.044, "mean_absolute_difference_as_percent_of_the_mean_size": 0.0, "mean_absolute_difference_in_changes_between_members_as_percent_of_their_mean_size": 11.5}, "PBEsol against r²SCAN": {"on_each_member's_sign": {"agree": 5, "disagree": 0}, "on_each_pair's_order": {"agree": 6, "disagree": 0, "too_close_to_tell": 4}, "mean_difference": -0.038, "mean_absolute_difference_as_percent_of_the_mean_size": 0.0, "mean_absolute_difference_in_changes_between_members_as_percent_of_their_mean_size": 34.4}}}, {"quantity": "shift from free PhSH's S bonded to H and C, in eV", "methods_and_checks": ["Plane-wave PAW DFT in VASP 6.6.1, as the difference of total energies with and without a core hole, corrected on a surface for the hole's periodic images. Each functional takes the same structure, which r²SCAN+rVV10 in our DFT code relaxed, mostly from a learned potential's proposal. Each element's binding energies are tied to one measured line, so the functionals' agreement on their size shows little, and it's their changes between members that test them. The runs have a frozen core, and on our test molecules r²SCAN's 2p shifts of Al, Si, P and S were on average 6 to 7% larger than all-electron PySCF's, by up to 0.6 eV, and some metals' were off by as large a share or more. A small shift whose initial- and final-state parts nearly cancel can be off by a larger one. A member with unlike atoms of an element gives the sort that its note names. Unless the quantity names an element, that atom can be of another element from one member to the next, as the one that binds comes first. Outside metals each face has its own zero, its vacuum level, so a change of binding energy between faces includes that of their potentials, and spectra wouldn't show it as it stands. Members can differ in their site and coverage, and their own records have the known errors."], "members": [{"member": "bare Co(0001)", "note": "2p3/2 of S in PhSH, bonded to H and C, and to 2 Co of the surface; counted from free PhSH's S bonded to H and C; its sort is unchecked against measurements", "r²SCAN": -0.4, "RPBE": -0.63, "PBEsol": -0.39}, {"member": "bare Cu(111)", "note": "2p3/2 of S in PhSH, bonded to H and C, and to Cu of the surface; counted from free PhSH's S bonded to H and C; its sort is unchecked against measurements", "r²SCAN": -0.57, "RPBE": -0.8, "PBEsol": -0.62}, {"member": "bare Mo(110)", "note": "2p3/2 of S in PhSH, bonded to H and C, and to 2 Mo of the surface; counted from free PhSH's S bonded to H and C; its sort is unchecked against measurements", "r²SCAN": -0.64, "RPBE": -0.82, "PBEsol": -0.57}, {"member": "bare Ru(0001)", "note": "2p3/2 of S in PhSH, bonded to H and C, and to 2 Ru of the surface; counted from free PhSH's S bonded to H and C; its sort is unchecked against measurements", "r²SCAN": -0.19, "RPBE": -0.36, "PBEsol": -0.11}, {"member": "bare W(110)", "note": "2p3/2 of S in PhSH, bonded to H and C, and to 2 W of the surface; counted from free PhSH's S bonded to H and C; its sort is unchecked against measurements", "r²SCAN": -0.28, "RPBE": -0.49, "PBEsol": -0.32}], "agreement": {"margin": 0.1, "all methods": {"on_each_member's_sign": {"agree": 5, "disagree": 0}, "on_each_pair's_order": {"agree": 7, "disagree": 0, "too_close_to_tell": 3}}, "RPBE against r²SCAN": {"on_each_member's_sign": {"agree": 5, "disagree": 0}, "on_each_pair's_order": {"agree": 8, "disagree": 0, "too_close_to_tell": 2}, "mean_difference": -0.204, "mean_absolute_difference_as_percent_of_the_mean_size": 49.0, "mean_absolute_difference_in_changes_between_members_as_percent_of_their_mean_size": 14.3}, "PBEsol against r²SCAN": {"on_each_member's_sign": {"agree": 5, "disagree": 0}, "on_each_pair's_order": {"agree": 7, "disagree": 0, "too_close_to_tell": 3}, "mean_difference": 0.014, "mean_absolute_difference_as_percent_of_the_mean_size": 12.0, "mean_absolute_difference_in_changes_between_members_as_percent_of_their_mean_size": 31.1}}}, {"quantity": "C 1s binding energy from the Fermi level, in eV", "methods_and_checks": ["Plane-wave PAW DFT in VASP 6.6.1, as the difference of total energies with and without a core hole, corrected on a surface for the hole's periodic images. Each functional takes the same structure, which r²SCAN+rVV10 in our DFT code relaxed, mostly from a learned potential's proposal. Each element's binding energies are tied to one measured line, so the functionals' agreement on their size shows little, and it's their changes between members that test them. The runs have a frozen core, and on our test molecules r²SCAN's 2p shifts of Al, Si, P and S were on average 6 to 7% larger than all-electron PySCF's, by up to 0.6 eV, and some metals' were off by as large a share or more. A small shift whose initial- and final-state parts nearly cancel can be off by a larger one. A member with unlike atoms of an element gives the sort that its note names. Unless the quantity names an element, that atom can be of another element from one member to the next, as the one that binds comes first. Outside metals each face has its own zero, its vacuum level, so a change of binding energy between faces includes that of their potentials, and spectra wouldn't show it as it stands. Members can differ in their site and coverage, and their own records have the known errors."], "members": [{"member": "bare Co(0001)", "note": "1s of C in PhSH, bonded to H and 2 C, and to Co of the surface; the mean of 2 at 284.34 and 2 at 284.84 in r²SCAN; its sort is unchecked against measurements", "r²SCAN": 284.59, "RPBE": 284.58, "PBEsol": 284.66}, {"member": "bare Cu(111)", "note": "1s of C in PhSH, bonded to 2 C and S; its sort is unchecked against measurements", "r²SCAN": 285.26, "RPBE": 285.16, "PBEsol": 285.24}, {"member": "bare Mo(110)", "note": "1s of C in PhSH, bonded to H and 2 C, and to 2 Mo of the surface; its sort is unchecked against measurements", "r²SCAN": 284.62, "RPBE": 284.63, "PBEsol": 284.75}, {"member": "bare Ru(0001)", "note": "1s of C in PhSH, bonded to H and 2 C, and to Ru of the surface; the mean of 2 at 284.29 and 1 at 284.70 in r²SCAN; its sort is unchecked against measurements", "r²SCAN": 284.42, "RPBE": 284.42, "PBEsol": 284.51}, {"member": "bare W(110)", "note": "1s of C in PhSH, bonded to H and 2 C, and to 2 W of the surface; the mean of 1 at 284.43 and 2 at 284.72 in r²SCAN; its sort is unchecked against measurements", "r²SCAN": 284.62, "RPBE": 284.64, "PBEsol": 284.75}]}, {"quantity": "shift from free PhSH's C bonded to H and 2 C, in eV", "methods_and_checks": ["Plane-wave PAW DFT in VASP 6.6.1, as the difference of total energies with and without a core hole, corrected on a surface for the hole's periodic images. Each functional takes the same structure, which r²SCAN+rVV10 in our DFT code relaxed, mostly from a learned potential's proposal. Each element's binding energies are tied to one measured line, so the functionals' agreement on their size shows little, and it's their changes between members that test them. The runs have a frozen core, and on our test molecules r²SCAN's 2p shifts of Al, Si, P and S were on average 6 to 7% larger than all-electron PySCF's, by up to 0.6 eV, and some metals' were off by as large a share or more. A small shift whose initial- and final-state parts nearly cancel can be off by a larger one. A member with unlike atoms of an element gives the sort that its note names. Unless the quantity names an element, that atom can be of another element from one member to the next, as the one that binds comes first. Outside metals each face has its own zero, its vacuum level, so a change of binding energy between faces includes that of their potentials, and spectra wouldn't show it as it stands. Members can differ in their site and coverage, and their own records have the known errors."], "members": [{"member": "bare Co(0001)", "note": "1s of C in PhSH, bonded to H and 2 C, and to Co of the surface; the mean of 2 at -1.01 and 2 at -0.41 in r²SCAN; counted from free PhSH's C bonded to H and 2 C (the mean of 2 such atoms, at 290.37 eV in r²SCAN) and free PhSH's C bonded to H and 2 C (the mean of 2 such atoms, at 290.26 eV in r²SCAN); its sort is unchecked against measurements", "r²SCAN": -0.71, "RPBE": -0.84, "PBEsol": -0.62}, {"member": "bare Cu(111)", "note": "1s of C in PhSH, bonded to H and 2 C; counted from free PhSH's C bonded to H and 2 C (the one at 290.37 eV in r²SCAN, 1.39 and 1.39 Å from its heavy neighbours); its sort is unchecked against measurements. Of its like atoms that share a line, only the one with the hole gives the shift. They differ in the gas, so a step to another member can include a change of atom.", "r²SCAN": -0.94, "RPBE": -1.15, "PBEsol": -0.98}, {"member": "bare Mo(110)", "note": "1s of C in PhSH, bonded to H and 2 C, and to 2 Mo of the surface; counted from free PhSH's C bonded to H and 2 C (the one at 290.24 eV in r²SCAN, 1.39 and 1.40 Å from its heavy neighbours); its sort is unchecked against measurements", "r²SCAN": -0.99, "RPBE": -1.06, "PBEsol": -0.83}, {"member": "bare Ru(0001)", "note": "1s of C in PhSH, bonded to H and 2 C, and to Ru of the surface; the mean of 2 at -1.03 and 1 at -0.53 in r²SCAN; counted from free PhSH's C bonded to H and 2 C (the mean of 2 such atoms, at 290.37 eV in r²SCAN) and free PhSH's C bonded to H and 2 C (the one at 290.28 eV in r²SCAN, 1.39 and 1.40 Å from its heavy neighbours); its sort is unchecked against measurements", "r²SCAN": -0.87, "RPBE": -0.94, "PBEsol": -0.72}, {"member": "bare W(110)", "note": "1s of C in PhSH, bonded to H and 2 C, and to 2 W of the surface; the mean of 1 at -0.75 and 2 at -0.63 in r²SCAN; counted from free PhSH's C bonded to H and 2 C (the one at 290.09 eV in r²SCAN, 1.39 and 1.39 Å from its heavy neighbours) and free PhSH's C bonded to H and 2 C (the mean of 2 such atoms, at 290.26 eV in r²SCAN); its sort is unchecked against measurements", "r²SCAN": -0.67, "RPBE": -0.78, "PBEsol": -0.62}], "agreement": {"margin": 0.1, "all methods": {"on_each_member's_sign": {"agree": 5, "disagree": 0}, "on_each_pair's_order": {"agree": 5, "disagree": 0, "too_close_to_tell": 5}}, "RPBE against r²SCAN": {"on_each_member's_sign": {"agree": 5, "disagree": 0}, "on_each_pair's_order": {"agree": 6, "disagree": 0, "too_close_to_tell": 4}, "mean_difference": -0.118, "mean_absolute_difference_as_percent_of_the_mean_size": 14.1, "mean_absolute_difference_in_changes_between_members_as_percent_of_their_mean_size": 39.1}, "PBEsol against r²SCAN": {"on_each_member's_sign": {"agree": 5, "disagree": 0}, "on_each_pair's_order": {"agree": 5, "disagree": 0, "too_close_to_tell": 5}, "mean_difference": 0.082, "mean_absolute_difference_as_percent_of_the_mean_size": 11.7, "mean_absolute_difference_in_changes_between_members_as_percent_of_their_mean_size": 57.5}}}, {"quantity": "shift from free PhSH's C bonded to 2 C and S, in eV", "methods_and_checks": ["Plane-wave PAW DFT in VASP 6.6.1, as the difference of total energies with and without a core hole, corrected on a surface for the hole's periodic images. Each functional takes the same structure, which r²SCAN+rVV10 in our DFT code relaxed, mostly from a learned potential's proposal. Each element's binding energies are tied to one measured line, so the functionals' agreement on their size shows little, and it's their changes between members that test them. The runs have a frozen core, and on our test molecules r²SCAN's 2p shifts of Al, Si, P and S were on average 6 to 7% larger than all-electron PySCF's, by up to 0.6 eV, and some metals' were off by as large a share or more. A small shift whose initial- and final-state parts nearly cancel can be off by a larger one. A member with unlike atoms of an element gives the sort that its note names. Unless the quantity names an element, that atom can be of another element from one member to the next, as the one that binds comes first. Outside metals each face has its own zero, its vacuum level, so a change of binding energy between faces includes that of their potentials, and spectra wouldn't show it as it stands. Members can differ in their site and coverage, and their own records have the known errors."], "members": [{"member": "bare Co(0001)", "note": "1s of C in PhSH, bonded to 2 C and S, and to Co of the surface; counted from free PhSH's C bonded to 2 C and S; its sort is unchecked against measurements", "r²SCAN": -1.31, "RPBE": -1.4, "PBEsol": -1.18}, {"member": "bare Cu(111)", "note": "1s of C in PhSH, bonded to 2 C and S; counted from free PhSH's C bonded to 2 C and S; its sort is unchecked against measurements", "r²SCAN": -1.04, "RPBE": -1.25, "PBEsol": -1.09}, {"member": "bare Mo(110)", "note": "1s of C in PhSH, bonded to 2 C and S, and to Mo of the surface; counted from free PhSH's C bonded to 2 C and S; its sort is unchecked against measurements", "r²SCAN": -1.78, "RPBE": -1.84, "PBEsol": -1.63}, {"member": "bare Ru(0001)", "note": "1s of C in PhSH, bonded to 2 C and S, and to Ru of the surface; counted from free PhSH's C bonded to 2 C and S; its sort is unchecked against measurements", "r²SCAN": -1.08, "RPBE": -1.16, "PBEsol": -0.94}, {"member": "bare W(110)", "note": "1s of C in PhSH, bonded to 2 C and S, and to W of the surface; counted from free PhSH's C bonded to 2 C and S; its sort is unchecked against measurements", "r²SCAN": -1.54, "RPBE": -1.64, "PBEsol": -1.48}], "agreement": {"margin": 0.1, "all methods": {"on_each_member's_sign": {"agree": 5, "disagree": 0}, "on_each_pair's_order": {"agree": 8, "disagree": 0, "too_close_to_tell": 2}}, "RPBE against r²SCAN": {"on_each_member's_sign": {"agree": 5, "disagree": 0}, "on_each_pair's_order": {"agree": 9, "disagree": 0, "too_close_to_tell": 1}, "mean_difference": -0.108, "mean_absolute_difference_as_percent_of_the_mean_size": 8.0, "mean_absolute_difference_in_changes_between_members_as_percent_of_their_mean_size": 16.5}, "PBEsol against r²SCAN": {"on_each_member's_sign": {"agree": 5, "disagree": 0}, "on_each_pair's_order": {"agree": 8, "disagree": 0, "too_close_to_tell": 2}, "mean_difference": 0.086, "mean_absolute_difference_as_percent_of_the_mean_size": 7.9, "mean_absolute_difference_in_changes_between_members_as_percent_of_their_mean_size": 24.7}}}, {"quantity": "shift from the substrate's own line, of a surface atom that the species has changed, in eV", "methods_and_checks": ["Plane-wave PAW DFT in VASP 6.6.1, as the difference of total energies with and without a core hole, corrected on a surface for the hole's periodic images. Each functional takes the same structure, which r²SCAN+rVV10 in our DFT code relaxed, mostly from a learned potential's proposal. Each element's binding energies are tied to one measured line, so the functionals' agreement on their size shows little, and it's their changes between members that test them. The runs have a frozen core, and on our test molecules r²SCAN's 2p shifts of Al, Si, P and S were on average 6 to 7% larger than all-electron PySCF's, by up to 0.6 eV, and some metals' were off by as large a share or more. A small shift whose initial- and final-state parts nearly cancel can be off by a larger one. A member with unlike atoms of an element gives the sort that its note names. Unless the quantity names an element, that atom can be of another element from one member to the next, as the one that binds comes first. Outside metals each face has its own zero, its vacuum level, so a change of binding energy between faces includes that of their potentials, and spectra wouldn't show it as it stands. Members can differ in their site and coverage, and their own records have the known errors."], "members": [{"member": "bare Co(0001)", "note": "2p3/2 of surface Co bonded to 9 Co, and to 2 C of the species; its own record has a doubt; its sort is unchecked against measurements", "r²SCAN": -0.04, "RPBE": -0.11, "PBEsol": -0.12}, {"member": "bare Cu(111)", "note": "2p3/2 of surface Cu bonded to 9 Cu, and to S of the species; its sort is unchecked against measurements", "r²SCAN": -0.02, "RPBE": -0.03, "PBEsol": -0.03}, {"member": "bare Mo(110)", "note": "3d5/2 of surface Mo bonded to 10 Mo, and to 3 C of the species; its sort is unchecked against measurements", "r²SCAN": -0.21, "RPBE": -0.2, "PBEsol": -0.2}, {"member": "bare Ru(0001)", "note": "3d5/2 of surface Ru bonded to 9 Ru, and to C of the species; its sort is unchecked against measurements", "r²SCAN": -0.28, "RPBE": -0.25, "PBEsol": -0.23}, {"member": "bare W(110)", "note": "4f7/2 of surface W bonded to 10 W, and to 2 C of the species; its sort is unchecked against measurements", "r²SCAN": -0.18, "RPBE": -0.17, "PBEsol": -0.16}], "agreement": {"margin": 0.1, "all methods": {"on_each_member's_sign": {"agree": 3, "disagree": 0, "too_close_to_tell": 2}, "on_each_pair's_order": {"agree": 4, "disagree": 0, "too_close_to_tell": 6}}, "RPBE against r²SCAN": {"on_each_member's_sign": {"agree": 3, "disagree": 0, "too_close_to_tell": 2}, "on_each_pair's_order": {"agree": 4, "disagree": 0, "too_close_to_tell": 6}, "mean_difference": -0.006, "mean_absolute_difference_as_percent_of_the_mean_size": 17.8, "mean_absolute_difference_in_changes_between_members_as_percent_of_their_mean_size": 31.9}, "PBEsol against r²SCAN": {"on_each_member's_sign": {"agree": 3, "disagree": 0, "too_close_to_tell": 2}, "on_each_pair's_order": {"agree": 4, "disagree": 0, "too_close_to_tell": 6}, "mean_difference": -0.002, "mean_absolute_difference_as_percent_of_the_mean_size": 23.3, "mean_absolute_difference_in_changes_between_members_as_percent_of_their_mean_size": 42.0}}}]}